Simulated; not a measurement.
{"formula": "SrMgO2", "space_group": "Pnma", "property": "Seebeck coefficient against doping and temperature", "of": {"carriers": "holes"}, "method": {"name": "Boltzmann equation at a constant relaxation time, on HSE06's bands with spin–orbit coupling, as our own script fitted them to its levels and r²SCAN's", "program": "The DFT code and BoltzTraP2 26.3.1", "known_error": "In our only tests with gaps over 1 eV in r²SCAN, on three oxides and TiCoSb, whose gaps reach 2.2 eV, it fell short of all 14 measured coefficients, typically by a third. Our checks add no k-points between the lines that a note describes, so a value can occasionally be off by several times what they show, above all where many bands cross near an edge, as in a supercell."}, "notes": ["Each mass is that of one parabolic band with as many holes and the same conductivity or Seebeck coefficient.", "While one sign of carrier conducts, the coefficient depends on how the relaxation time changes with energy, and not on its length. The second set of values has scattering in proportion to the density of states, which in doped crystals missed measurements by more, nearly always falling short, and sometimes had the wrong sign.", "Doping only moves the Fermi level in the static crystal's bands, which is crude at 10²¹ per cm³. Phonon drag and polarons are left out, and whether the crystal can be so doped or so heated isn't calculated.", "The remaining notes are on the crystal's structure and ground state.", "The gap in r²SCAN is typically 20 to 30% too narrow, by our tests."], "caution": "Some of these results are doubtful; see the notes after them.", "structure": {"cell": {"a": 5.828, "b": 3.35, "c": 11.313}, "sites": [["Sr", "4c", 0.1723, 0.25, 0.1309], ["Mg", "4c", 0.3152, 0.25, 0.8685], ["O", "4c", 0.0712, 0.25, 0.7435], ["O", "4c", 0.25, 0.25, 0.4585]], "relaxed_in": "r²SCAN", "starting_structure": "a calculated one from the Open Quantum Materials Database"}, "values": {"net_doping_per_cm3": [1e+18, 1e+19, 1e+20, 1e+21], "seebeck_coefficient_microvolt_per_K": {"300 K": [725, 526, 329, 140], "600 K": [793, 595, 397, 201], "900 K": [832, 634, 436, 239]}, "seebeck_coefficient_with_scattering_by_density_of_states_microvolt_per_K": {"300 K": [691, 493, 299, 126], "600 K": [768, 569, 372, 177], "900 K": [801, 603, 405, 207]}, "seebeck_coefficient_by_axis_microvolt_per_K": {"a": {"300 K": [718, 520, 323, 133], "600 K": [785, 587, 389, 193], "900 K": [822, 624, 425, 228]}, "b": {"300 K": [777, 579, 380, 181], "600 K": [834, 636, 437, 237], "900 K": [874, 676, 477, 279]}, "c": {"300 K": [775, 577, 379, 179], "600 K": [834, 635, 437, 237], "900 K": [879, 680, 482, 285]}}, "conductivity_over_relaxation_time_1e18_per_ohm_m_s": {"300 K": [0.011, 0.11, 1.1, 10], "600 K": [0.0094, 0.094, 0.94, 8.9], "900 K": [0.008, 0.08, 0.8, 7.7]}, "conductivity_over_relaxation_time_by_axis_1e18_per_ohm_m_s": {"a": {"300 K": [0.029, 0.29, 2.9, 26], "600 K": [0.024, 0.24, 2.4, 22], "900 K": [0.019, 0.19, 1.9, 18]}, "b": {"300 K": [0.0022, 0.022, 0.23, 2.6], "600 K": [0.0028, 0.028, 0.28, 2.9], "900 K": [0.0029, 0.029, 0.29, 2.9]}, "c": {"300 K": [0.0014, 0.014, 0.14, 1.6], "600 K": [0.0017, 0.017, 0.17, 1.8], "900 K": [0.0018, 0.018, 0.18, 1.8]}}, "fermi_level_below_the_valence_band_top_eV": {"300 K": [-0.16, -0.1, -0.04, 0.04], "600 K": [-0.37, -0.25, -0.13, 0.01], "900 K": [-0.59, -0.42, -0.24, -0.05]}, "conductivity_mass_in_electron_masses": {"300 K": [2.6, 2.6, 2.6, 2.8], "600 K": [3.0, 3.0, 3.0, 3.2], "900 K": [3.5, 3.5, 3.5, 3.7]}, "seebeck_mass_in_electron_masses": {"300 K": [6.0, 6.0, 6.0, 5.5], "600 K": [5.1, 5.1, 5.1, 4.8], "900 K": [4.6, 4.6, 4.6, 4.5]}, "highest_power_factor_over_relaxation_time_1e10_W_per_m_K2_s": {"300 K": 20, "600 K": 36, "900 K": 44}, "doping_at_that_power_factor_per_cm3": {"300 K": 7e+20, "600 K": 1e+21, "900 K": 1e+21}, "seebeck_coefficient_at_that_power_factor_microvolt_per_K": {"300 K": 170, "600 K": 201, "900 K": 239}, "gap_of_these_bands_eV": 5.24}, "ground_state": {"method": "r²SCAN", "program": "dft", "energy_above_hull_meV_per_atom": 104, "magnetic_order": "none"}, "notes_on_the_results": {"notes": ["The bands are r²SCAN's, corrected by a fit to HSE06's own levels at 39 k-points. Near the edges the fit misses a point that is left out of it by about 6 meV, on average.", "The bands have a gap of 5.24 eV, against a gap of 4.38 eV in r²SCAN with spin–orbit coupling.", "Within 0.3 eV of their top, the valence bands have maxima at Γ (one valley), at the zone-boundary point k = (0, 0, 0.5) (one valley, 0.03 eV lower), at Γ (one valley, 0.07 eV lower) and at the zone-boundary point k = (0, 0, 0.5) (one valley, 0.21 eV lower). Here k is in the reciprocal axes of the conventional cell. Valleys with a barrier of under 15 meV between them count as one. Where two bands cross, the interpolation can make the crossing look like a valley.", "The sums count the calculated bands' states within 1.2 eV of the band edges, with BoltzTraP2's limit on the Fermi function's argument (fd._FD_XMAX) set to 60. For the second set, our script finds the mean squared velocity at each energy in bins of 0.005 meV, on up to eight randomly shifted k-meshes.", "BoltzTraP2 interpolated the bands from 684 k-points that symmetry leaves distinct, and misses further points near the edges by about 1 meV. The crystal's lattice planes lie up to 11.3 Å apart, so each k-point near a band edge was put on a line of 16 across the zone, at right angles to those planes. As a check, the sums were repeated with lines of half as many, and with a Fourier series that is smoother from one line to the next, each time with other random shifts. That changes the given tables of Seebeck coefficients and conductivities by 3% or less, with a coefficient's size taken as at least 86 μV/K and at most 500.", "The values without an axis are for grains of all orientations side by side. It can conduct under 5% as well along c as it does at best, so the coefficient there is of little use.", "The highest power factor is sought among the dopings of 10¹⁷ to 10²¹ per cm³ that give the coefficient the carriers' own sign, and leave the Fermi level within 0.5 eV of the gap. At 600 and 900 K it is still rising at one of those limits.", "The remaining notes are on the crystal's structure and ground state.", "Started from a learned potential's guess instead, DFT relaxes the crystal into another form, with space group Pnma and 13.22 Å³ per atom, which is 17 meV per atom lower, and which the energy above the hull doesn't count."]}, "run_times": {"this_property": ["r²SCAN+SOC single point with band energies, 5 runs (16 atoms, 48 k-points): from 8 s (bands at 9 k-points) to 36 s (bands at 99 k-points) on 16 vCPUs (AMD EPYC), summing to 93 s.", "Gaussian-process model of a hybrid's correction to the bands, 3 runs: 1 to 2 s each on 4 vCPUs (Intel Xeon), summing to 5 s.", "HSE06+SOC single point with band energies, 2 runs (16 atoms, 20 k-points, light settings): 71 s (bands at 12 k-points) and 1.9 min (bands at 18 k-points) on 16 vCPUs (AMD EPYC).", "r²SCAN+SOC single point with band energies, 5 runs (16 atoms, 48 k-points): from 40 s to 83 s (both of those: bands at 107 k-points) on 16 vCPUs (Intel Xeon), summing to 4.8 min.", "BoltzTraP2, band interpolation and Boltzmann transport, 3 runs (16 atoms, 20 bands): from 21 s (372 irreducible k-points) to 35 s (684 irreducible k-points) on 4 vCPUs (AMD EPYC), summing to 88 s.", "BoltzTraP2, band interpolation and search for valleys (16 atoms, 20 bands, 156 irreducible k-points): 4 s on 4 vCPUs (AMD EPYC).", "Together these used 2.6 vCPU-hours."]}}